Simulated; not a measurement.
{"formula": "K2Cu2GeS4", "space_group": "P2/c", "property": "lattice thermal conductivity", "of": {"temperature_K": 300}, "method": {"name": "the phonons' Boltzmann equation with three-phonon, four-phonon and isotope scattering, and wave-like tunnelling between branches, on forces from r²SCAN", "program": "The DFT code, phono3py 4.13 and FourPhonon 1.3, with our own scripts for the force constants", "known_error": "In our tests near 300 K, some in PBEsol, crystals that were too anharmonic for this method or had imaginary modes came out at 0.3 to 4 times the measured value."}, "notes": ["The crystal is taken as perfectly ordered, and any mixing of its elements on one kind of site, as in a solid solution, would usually lower the conductivity, and greatly if their masses differ widely.", "An element's sites are numbered in the order in which the structure lists them.", "Wavevectors q are in the reciprocal axes of the conventional cell.", "The remaining notes are on the crystal's structure and ground state.", "r²SCAN puts Cu's and Ag's filled d levels too high, so such a compound's gap is typically 0.6 to 1.1 eV too narrow, and can close."], "caution": "Some of these results are doubtful; see the notes after them.", "structure": {"cell": {"a": 7.082, "b": 5.337, "c": 11.118, "beta": 112.91}, "sites": [["K", "2a", 0, 0, 0], ["K", "2e", 0, 0.4742, 0.25], ["Cu", "4g", 0.5009, 0.2474, 0.028], ["Ge", "2f", 0.5, 0.7472, 0.25], ["S", "4g", 0.2955, 0.0313, 0.821], ["S", "4g", 0.2967, 0.4749, 0.5775]], "relaxed_in": "r²SCAN", "starting_structure": "a calculated one from the Open Quantum Materials Database"}, "values": {"conductivity_W_per_m_K": null}, "ground_state": {"method": "r²SCAN", "program": "dft", "energy_above_hull_meV_per_atom": 8, "magnetic_order": "none"}, "notes_on_the_results": {"notes": ["The conductivity isn't settled, since at 300 K the calculated widths of its phonons are on average 12.8% of their frequencies, and we trust this perturbation theory only up to 8%. The fitted force constants give no imaginary phonon.", "The solution itself came to 0.56 W/(m K), as a mean over directions. That and the figures below may be far off, and count as no values. In our tests, crystals that were too anharmonic mostly came out at 0.4 to 0.9 times their measured conductivities, but CuI at 4 times. The force constants were fitted to the forces in 78 randomly displaced supercells, with Born charges found by perturbation theory with r²SCAN.", "By direction, the solution came to 0.49 W/(m K) along a, 0.57 along b and 0.66 along c, and its principal values are 0.45, 0.57 and 0.66. The lowest lies 1° from the normal to b and c.", "The heat capacity is 1.79 MJ/(m³ K). In displacements as large as classical thermal motion's, the cubic forces are 24% of the harmonic ones. The strongest bonds set that figure, which says little of a loosely held atom. Over all the modes, most of which carry little heat, the phonons' widths are on average 12.8% of their frequencies. Four-phonon collisions make 22% of the scattering of those that carry the heat.", "Half of the heat is carried by phonons below 30 cm⁻¹, and nine tenths below 149, in a spectrum that reaches 396 and whose widest gap runs from 288 to 341. Half is carried by free paths of over 8.1 nm, in modes that hold 0.39% of the heat capacity. Half is carried by phonons that are faster than 2.3 km/s, and half by those that live longer than 3.2 ps. These medians follow whichever modes still carry the heat, so more scattering can raise them.", "By frequency, in steps of 50 cm⁻¹ from zero, the shares of the heat are 75, 10, 5, 1, 1 and 3%, with 5% above 300. By branch, counted from the lowest at each wavevector, the first 6 carry 28, 24, 23, 2, 2 and 0%, and the other 48 together 20%.", "These are the 8 modes with the largest shares of the heat on this mesh of 385 wavevectors, each with its number of equivalent wavevectors, its frequency, speed and lifetime, and their joint share: branch 3 at q = (0, 0, 1/5), ×2, 27 cm⁻¹, 4.1 km/s, 13 ps, 6.8%; branch 1 at q = (1/7, 0, −1/5), ×2, 19 cm⁻¹, 2.6 km/s, 18 ps, 4.0%; branch 3 at q = (1/7, 0, 0), ×2, 30 cm⁻¹, 3.6 km/s, 7.1 ps, 3.1%; branch 3 at q = (0, 1/11, 0), ×2, 23 cm⁻¹, 3.9 km/s, 7.9 ps, 3.1%; branch 1 at q = (0, 0, 1/5), ×2, 13 cm⁻¹, 2.6 km/s, 14 ps, 2.9%; branch 2 at q = (1/7, 1/11, −1/5), ×4, 24 cm⁻¹, 2.4 km/s, 8.8 ps, 2.8%; branch 3 at q = (0, 1/11, 1/5), ×4, 38 cm⁻¹, 3.9 km/s, 3.2 ps, 2.4%; branch 2 at q = (1/7, 1/11, 0), ×4, 21 cm⁻¹, 2.3 km/s, 8.4 ps, 2.3%. The modes nearest Γ also stand for the longer waves that the mesh misses, so their shares, and those of the lowest frequencies, depend on the mesh. The four-phonon rates are sampled at random, so the lifetime and share of a mode that is scattered mostly that way can be far off.", "It would be 19% higher without four-phonon scattering, 1% higher with one isotope of each element, and the same by relaxation times, which treat every collision as resisting the flow. Tunnelling between modes gives 40% of it, or 0.23 W/(m K), which is left out of the shares of the heat above. Our own correction for the longest sound waves, which phono3py's mesh samples poorly, gives 11% of the conductivity. In grains of 100 nm, whose walls scatter every phonon, it is 0.51 W/(m K), or 91% as much. That includes 0.23 W/(m K) of tunnelling, which was calculated again with the walls' scattering added to the modes' widths. Of the heat in those grains, tunnelling aside, half is carried below 34 cm⁻¹ and nine tenths below 210, and the lowest three branches carry 72%. With tunnelling, the conductivity within such a grain is 0.44 W/(m K) along a, 0.53 along b and 0.60 along c. Tunnelling isn't calculated again for the mean values without four-phonon scattering and with one isotope of each element, but is held at 0.23 W/(m K).", "By the fitted force constants, the lowest optical mode at Γ is 49 cm⁻¹, moving the atoms mostly along a, with 79% of its kinetic energy on Cu and 11% on K (11% on K1); and the lowest mode of the waves that double the cell, at q = (0, 0, 1/2), is 31 cm⁻¹, moving the atoms mostly along a, with 45% of its kinetic energy on Cu, 25% on S (13% on S1 and 12% on S2), 19% on K and 12% on Ge. Under 40 cm⁻¹ the fit can be off by tens of cm⁻¹, and can hide a weak instability. A mode can be low because its atoms are heavy, so these shares needn't show which atom is held most loosely.", "At 300 K its phonons are strongly damped. Heat then also shifts their frequencies, which is left out, and can change the value by a third or more.", "A separate calculation of its harmonic spectrum, by frozen waves, found no imaginary mode at its own wavevectors."]}, "run_times": {"this_property": ["Drawing of randomly displaced supercells: 1 s on 4 vCPUs (AMD EPYC).", "r²SCAN single point, 82 runs: from 10 s (54 atoms, 2×2×2 k-mesh) to 55 s (90 atoms, 12 k-points) on 16 vCPUs, summing to 31 min.", "r²SCAN DFPT permittivity and Born charges with their ground state (18 atoms, 36 k-points, further k-points of its own for the field's response): 56 s on 16 vCPUs (AMD EPYC).", "phono3py and FourPhonon, phonon Boltzmann transport with three-phonon scattering and randomly sampled four-phonon processes, after a fit of force constants to given forces (18 atoms, 385 three-phonon q-points): 5.0 min on 16 vCPUs (Intel Xeon).", "Together these used 9.7 vCPU-hours."]}}